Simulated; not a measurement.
{"material": "amorphous Co₄₀Fe₄₀B₂₀", "nominal_atomic_percent": {"B": 20, "Co": 40, "Fe": 40}, "how_its_cells_were_made": "The learned potential PET-OMat-S 1.0 cooled 4 melts of about 100 atoms (starting temperature 2600 to 2800 K) at 72 to 77 K/ps, with its pressure corrected to DFT's, to 45% of their starting temperature, and then to 300 K in a few ps. VASP, in r²SCAN at one k-point, with collinear spin from a ferromagnetic start, then relaxed each glass's atoms and volume at 0 K. So fast a quench leaves more disorder than a real glass has, and the composition may really crystallise or unmix.", "cell": "Number 4 of 4. One cell's values scatter about the glass's.", "atoms_in_the_cell": {"B": 20, "Co": 40, "Fe": 40}, "structure": {"method": "A learned potential's quench, relaxed in r²SCAN by VASP.", "cubic_cell_side_angstrom": 10.064, "positions_angstrom": {"B": [[8.54, 4.73, 7.71], [0.07, 6.3, 9.54], [6.89, 7.75, 0.15], [8.97, 7.82, 5.96], [5.76, 9.05, 7.59], [5.27, 3.88, 2.05], [9.22, 4.72, 6.05], [8.17, 9.22, 4.93], [4.58, 2.69, 7.8], [1.95, 4.35, 7.42], [8.25, 0.9, 2.31], [5.92, 0.86, 0.04], [4.73, 6.04, 8.44], [9.05, 1.75, 6.27], [1.85, 3.22, 6.07], [2.72, 0.68, 2.62], [6.37, 1.43, 4.5], [2.54, 2.96, 0.16], [4.3, 5.77, 4.82], [9.65, 4.66, 9.1]], "Co": [[3.31, 7.56, 5.44], [2.83, 9.71, 9.28], [7.57, 6.9, 1.88], [6.4, 7.23, 8.38], [3.82, 4.23, 8.88], [5.19, 9.04, 9.67], [0.45, 9.9, 8.7], [1.33, 3.24, 1.9], [7.0, 8.33, 6.29], [4.58, 0.23, 1.57], [8.01, 5.97, 9.57], [1.17, 5.1, 3.13], [7.86, 3.26, 6.47], [1.93, 1.05, 0.8], [8.57, 5.06, 3.46], [3.52, 6.61, 9.96], [3.73, 2.44, 1.91], [3.95, 8.14, 7.87], [4.55, 0.59, 7.62], [5.6, 2.58, 5.95], [1.47, 6.63, 1.16], [1.13, 7.8, 6.42], [9.22, 9.75, 6.69], [8.98, 2.77, 2.26], [7.84, 6.14, 6.55], [6.22, 4.96, 5.3], [1.54, 4.69, 9.45], [4.74, 9.48, 5.65], [8.78, 9.12, 2.81], [0.31, 5.79, 7.49], [6.4, 1.97, 8.32], [3.09, 8.45, 1.12], [1.75, 7.49, 3.76], [4.04, 1.63, 9.6], [3.36, 1.78, 5.98], [5.17, 6.59, 6.53], [5.34, 7.78, 1.75], [9.81, 6.99, 2.71], [9.95, 6.24, 5.02], [0.87, 1.35, 5.91]], "Fe": [[0.49, 1.15, 3.12], [7.97, 3.56, 9.22], [1.49, 7.73, 9.0], [8.83, 1.49, 8.3], [3.84, 8.88, 3.32], [0.12, 3.32, 7.41], [6.16, 4.53, 7.82], [9.04, 7.79, 8.12], [2.77, 6.2, 7.58], [4.34, 3.86, 3.91], [7.89, 7.23, 4.2], [7.71, 1.72, 0.46], [5.58, 3.16, 0.15], [9.99, 3.35, 4.67], [6.23, 1.84, 2.35], [4.41, 1.19, 3.96], [8.45, 1.15, 4.42], [2.32, 9.72, 6.95], [2.26, 2.66, 4.0], [7.32, 4.26, 1.47], [3.89, 4.23, 6.41], [7.01, 0.64, 6.39], [2.19, 2.2, 8.16], [6.45, 9.58, 3.64], [5.62, 5.68, 0.4], [7.2, 3.29, 4.03], [0.16, 9.01, 4.62], [2.08, 5.33, 5.28], [9.56, 0.35, 0.72], [9.24, 7.99, 0.47], [3.31, 4.65, 1.27], [3.59, 6.37, 2.88], [7.5, 9.59, 8.86], [5.53, 7.46, 4.36], [7.03, 9.53, 1.25], [9.61, 5.06, 1.17], [0.21, 2.64, 9.98], [5.98, 5.54, 3.05], [1.1, 9.05, 2.09], [2.27, 10.04, 4.54]]}}, "density": {"method": "The volume that VASP's r²SCAN gave after the learned potential's quench.", "known_error": "Against 31 measured amorphous metals it was 3% high on average, and its root-mean-square error in a change was 9%.", "g_per_cm3": 7.83}}